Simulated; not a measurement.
{"formula": "Na2CuInF8", "space_group": "P-1", "property": "relaxed structure and formation energy", "method": {"name": "r²SCAN", "program": "dft", "known_error": "On oxides and halides in our tests, it missed measured formation enthalpies by 0.07 eV per atom and volumes by 1% on average. Its competing phases and elements may have used any of our builds. Put on one zero, their energies agreed within 0.13 meV per atom in nine of ten, but about one magnetic run in fifty ended in another state."}, "notes": ["A learned potential took the relaxation's first steps, and DFT finished it. No distortion of lower symmetry was looked for, except any that an order of spins or orbitals brings, so the crystal may be unstable against one.", "The hull is built from a list of measured and predicted phases of these elements, in the same method. Most of those were relaxed by a learned potential and then loosely by DFT, which in a few left the potential's cell as it was.", "In our tests the cohesive energies of 22 transition metals missed by 0.4 eV per atom on average, and a compound carries its elements' errors in proportion.", "A label such as F1 counts that element's sites, in the structure's order.", "The formation energy is relative to bcc Na, fcc Cu, tetragonal In and F₂ molecules.", "Our list of phases has no other structure of this formula, so none was compared.", "In our tests on oxides and fluorides of Cu or Ag that is beyond divalent, the gap in r²SCAN was typically 45 to 65% narrower than HSE06's, which may itself be too wide."], "values": {"formation_energy_eV_per_atom": -2.45, "energy_above_hull_meV_per_atom": 78, "cohesive_energy_eV_per_atom": 3.74, "band_gap_eV": 1.43, "gap_is_direct": false, "least_direct_gap_eV": 1.48, "density_g_per_cm3": 4.09, "volume_Å3_per_atom": 12.72, "magnetic_order": "none", "dimensions_of_bonding": 3, "is_polar": false, "nearest_neighbours_Å": {"Cu–F": 1.76, "In–F": 2.03, "Na–F": 2.24}, "neighbours": {"Na": "7 F at 2.24 to 2.45 Å", "Cu": "6 F (2 at 1.76, 2 at 1.78 and 2 at 2.60 Å) [CuF₄ square; 2 more F at 3.11 Å]", "In": "6 F (2 at 2.03, 2 at 2.06 and 2 at 2.30 Å) [2 more F at 2.88 Å]", "F1": "1 In at 2.06 Å, 2 Na at 2.30 and 2.45 Å and 1 Cu at 2.60 Å", "F2": "1 Cu at 1.78 Å, 1 In at 2.30 Å and 1 Na at 2.44 Å", "F3": "1 Cu at 1.76 Å and 2 Na at 2.32 and 2.35 Å", "F4": "1 In at 2.03 Å and 2 Na at 2.24 and 2.28 Å"}, "shortest_distances_of_other_pairs_Å": {"Na–In": 3.4, "Cu–In": 3.49, "Na–Na": 3.49, "Na–Cu": 3.59}, "lowest_mixture_of_other_formulas": [{"formula": "Na3CuF6", "space_group": "P2_1/c", "share_of_atoms": 0.417, "formation_energy_eV_per_atom": -2.532, "structure_is_from": "the Materials Project"}, {"formula": "InF3", "space_group": "R-3c", "share_of_atoms": 0.333, "formation_energy_eV_per_atom": -2.804, "structure_is_from": "the Materials Project"}, {"formula": "NaCuF4", "space_group": "Cmc2_1", "share_of_atoms": 0.25, "formation_energy_eV_per_atom": -2.153, "structure_is_from": "our own calculations"}], "energy_above_that_mixture_meV_per_atom": 78}, "structure": {"cell": {"a": 4.186, "b": 5.286, "c": 6.977, "alpha": 84.48, "beta": 87.81, "gamma": 83.67}, "sites": [["Na", "2i", 0.4579, 0.5145, 0.7489], ["Cu", "1a", 0, 0, 0], ["In", "1b", 0, 0, 0.5], ["F", "2i", 0.0899, 0.2735, 0.2795], ["F", "2i", 0.1222, 0.1636, 0.7795], ["F", "2i", 0.3436, 0.7773, -0.0032], ["F", "2i", 0.415, 0.7696, 0.4667]], "relaxed_in": "r²SCAN", "before_relaxation": {"source": "a calculated one from the Alexandria database", "space_group": "P-1", "cell": {"a": 4.577, "b": 5.311, "c": 6.915, "alpha": 85.07, "beta": 86.69, "gamma": 84.37}, "sites": [["Na", "2i", 0.4721, 0.514, 0.7506], ["Cu", "1a", 0, 0, 0], ["In", "1b", 0, 0, 0.5], ["F", "2i", 0.1233, 0.2558, 0.2726], ["F", "2i", 0.1426, 0.1656, 0.778], ["F", "2i", 0.3154, 0.773, 0.0017], ["F", "2i", 0.3751, 0.7599, 0.4731]]}}, "notes_on_the_results": {"notes": ["Through its 7 F, Na shares edges with 2 Na, 1 Cu and 1 In, and corners with 2 Na, 3 Cu and 3 In. Through its 6 F, Cu shares edges with 2 Na and 2 In, and corners with 6 Na. Through its 6 F, In shares edges with 2 Na and 2 Cu, and corners with 6 Na.", "No moments survive from a start with parallel spins.", "The band gap is indirect, from the zone-boundary point k = (0.5, 0, 0) to the zone-boundary point k = (0.5, 0.5, 0.5). The least direct gap lies at a point near k = (0.29, 0.22, 0.14). Here k is in the reciprocal axes of the conventional cell."]}, "run_times": {"relaxation_and_ground_state": ["The learned potential PET-MAD, first guess at the structure, which DFT may not use (12 atoms): 12 s on 4 vCPUs (AMD EPYC).", "r²SCAN single point (12 atoms, 72 k-points, spin-polarised): 43 s on 4 vCPUs (Intel Xeon).", "r²SCAN single point (12 atoms, 252 k-points): 9 s on 16 vCPUs (Intel Xeon).", "r²SCAN relaxation, 2 runs (12 atoms, 72 k-points): 12 s (10 steps) and 16 s (2 steps) on 16 vCPUs (Intel Xeon).", "r²SCAN single point with band energies (12 atoms, 72 k-points, bands at 226 k-points): 9 s on 16 vCPUs (Intel Xeon).", "r²SCAN single point with band energies (12 atoms, 72 k-points, bands at 67 k-points): 24 s on 4 vCPUs (Intel Xeon).", "Together these used 18 vCPU-minutes."]}}